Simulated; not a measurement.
{"formula": "NH6PO4", "space_group": "I-42d", "property": "second-order optical susceptibility", "method": {"name": "r²SCAN perturbation theory to third order, for the electrons at low frequency with the ions held", "program": "The DFT code, with our own scripts for the figures over directions", "known_error": "In our tests on 17 crystals with gaps over 1.5 eV in r²SCAN, a main entry was typically 15% from the one measured with infrared light and at worst 3 times it, in NaNO₂, and small entries were far rougher."}, "notes": ["The response has local fields but no excitons, and keeps r²SCAN's own gap, which is about 6.2 eV on its k-mesh, though a mesh can miss the band edges.", "d is half of χ⁽²⁾, in Voigt's notation with x, y and z along a, b and c. Symmetry, and Kleinman's at low frequency, gives the entries that aren't listed, and all change sign in the inverted crystal.", "A powder's d is Kurtz and Perry's root mean square over orientations, which ignores phase matching. The largest d is a size, without its sign.", "Miller's ratio is the powder's d over the cube of the mean linear susceptibility.", "The groups that contain hydrogen are held in one orientation here. In a real crystal such groups often turn or are disordered, which can average their share of the effect away.", "A direction in square brackets is a lattice vector's.", "The remaining notes are on the crystal's structure and ground state.", "The gap in r²SCAN is typically 20 to 30% too narrow, by our tests."], "caution": "Some of these results are doubtful; see the notes after them.", "values": {"powder_d_pm_per_V": 0.53, "largest_d_with_pump_and_harmonic_polarised_alike_pm_per_V": 0.72, "light_polarised_for_that_d": "along [111]", "d_pm_per_V": {"d14": 0.62}, "refractive_indices_for_light_polarised": {"across c": 1.546, "along c": 1.475}, "miller_ratio_pm_per_V": 0.229}, "measured": ["Measured: refractive index 1.53 (single crystal, at 500 nm, in the basal plane).", "Measured: refractive index 1.469 (at 1014 nm, along c, 293 K).", "Measured: refractive index 1.526 (single crystal, at 560 nm, in the basal plane).", "Measured: refractive index 1.478 (single crystal, at 550 nm, along c).", "Measured: refractive index 1.52 (ADP, single crystal, at 630 nm, in the basal plane).", "Measured: refractive index 1.478 (single crystal, along c, typical value)."], "structure": {"cell": {"a": 7.371, "c": 7.633}, "sites": [["N", "4a", 0, 0, 0], ["H", "8d", 0.3551, 0.25, 0.125], ["H", "16e", 0.0185, 0.6136, 0.3264], ["P", "4b", 0, 0, 0.5], ["O", "16e", 0.0881, 0.6493, 0.8632]], "relaxed_in": "r²SCAN", "starting_structure": "a calculated one from the Materials Project"}, "ground_state": {"method": "r²SCAN", "program": "dft", "energy_above_hull_meV_per_atom": 6, "magnetic_order": "none"}, "notes_on_the_results": {"notes": ["A vibration at Γ is imaginary, at 744i cm⁻¹, so in r²SCAN the crystal would distort, unless zero-point motion or heat holds it. The values are for the structure as it stands.", "The remaining notes are on the crystal's structure and ground state.", "The crystal lies 6 meV per atom above another structure of this formula, one from the Materials Project in space group Fdd2, made of separate H₂PO₄ and NH₄ groups."]}, "run_times": {"this_property": ["r²SCAN DFPT Raman tensors and χ⁽²⁾ with their ground state (24 atoms, 3×3×3 k-mesh, further k-points of its own for the field's response): 25 s on 16 vCPUs (AMD EPYC)."]}}